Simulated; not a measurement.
{"material": "amorphous As₃₁Sb₁₅Se₅₄", "family": "chalcogenide glasses", "design": {"Ge": 0, "As": 31, "Sb": 15, "Si": 0, "Ga": 0, "chalcogens": {"Se": 100}}, "nominal_atomic_percent": {"As": 31, "Sb": 15, "Se": 54.0}, "method": "One small cell of this glass, which a learned potential quenched from the melt. r²SCAN-D3 in the DFT code relaxed the atoms without spin, in a cell whose volume the potential had set, and HSE06 was run on the result. A gap lies between a cell's highest filled and lowest empty levels at Γ. The gap without tail states leaves about four orbitals per hundred atoms out of each band. The formation energy is from the elements' crystals, with no correction. The quench is many orders of magnitude faster than any real melt's, and the glass has no hydrogen or pores, so a deposited film may be denser or lighter. This composition may crystallise or unmix when it is really melted. In tests r²SCAN-D3 lowered the potential's resting cells by 20 to 75 meV/atom, so the potential's structures are approximate. No glass with Sb and without Ge was compared with measurements. In such selenides this potential has given Sb four Se at 2.72 Å, where measured Ge–Ga–Sb–Se glasses have three at 2.58 Å, so this network may be its artefact.", "check_against_measurements": "None of these values has been checked against measurements.", "atoms_in_the_cell": {"As": 24, "Sb": 12, "Se": 42}, "shows_crystalline_order": false, "formation_energy_ev_per_atom": -0.072, "r2scan_gap_ev": 1.143, "r2scan_gap_without_tail_states_ev": 1.614, "hse06_gap_ev": 1.582, "hse06_gap_without_tail_states_ev": 2.058, "relaxation": {"converged": true, "steps": 19, "energy_change_ev": -2.59, "largest_force_left_ev_per_angstrom": 0.042}, "structure_from_the_learned_potential": {"cubic_cell_side_angstrom": 13.342, "positions_angstrom": {"As": [[9.613, 9.197, 3.843], [0.439, 7.506, 6.757], [3.96, 0.322, 2.977], [4.452, 7.762, 2.931], [11.796, 4.156, 0.884], [12.712, 8.882, 4.998], [11.766, 5.559, 9.462], [10.461, 1.46, 3.111], [4.402, 9.387, 12.691], [8.3, 11.991, 1.851], [0.444, 2.239, 12.421], [5.895, 2.758, 5.097], [6.229, 7.187, 1.229], [1.942, 9.2, 7.825], [3.206, 4.893, 6.161], [3.974, 1.241, 5.352], [12.213, 12.356, 4.689], [2.002, 11.038, 6.14], [0.699, 9.681, 0.697], [12.43, 4.159, 7.488], [13.182, 10.159, 10.289], [2.986, 11.931, 10.68], [6.409, 12.266, 0.192], [8.861, 0.855, 4.88]], "Sb": [[4.37, 8.228, 7.09], [8.057, 3.813, 12.177], [5.704, 1.344, 10.509], [12.729, 7.113, 2.726], [1.207, 12.352, 0.626], [11.405, 10.241, 0.524], [4.435, 4.2, 3.144], [9.076, 5.455, 9.116], [5.936, 11.275, 8.498], [2.112, 2.785, 9.257], [9.37, 12.751, 8.169], [10.289, 5.285, 4.793]], "Se": [[9.805, 11.996, 5.53], [1.706, 4.043, 11.495], [11.977, 12.744, 0.804], [3.93, 2.229, 1.519], [8.502, 10.453, 8.816], [5.156, 8.823, 9.45], [7.731, 6.244, 5.301], [4.849, 7.01, 12.624], [8.626, 8.307, 5.9], [0.604, 12.439, 10.717], [8.841, 2.985, 9.82], [5.372, 10.412, 6.111], [2.171, 2.864, 5.192], [6.708, 10.16, 12.419], [9.301, 3.573, 3.084], [12.959, 2.19, 8.719], [6.523, 4.883, 1.707], [0.486, 2.941, 1.384], [3.698, 0.476, 12.001], [3.45, 12.685, 8.483], [8.618, 6.276, 11.55], [10.999, 10.285, 11.309], [10.032, 7.172, 2.505], [11.925, 7.665, 8.309], [3.945, 9.819, 1.731], [2.091, 5.224, 8.256], [1.663, 12.989, 3.138], [5.254, 3.97, 7.067], [12.754, 6.198, 0.135], [13.207, 11.947, 6.834], [11.491, 3.024, 12.116], [1.218, 8.867, 11.843], [5.542, 3.759, 11.467], [12.872, 4.895, 4.062], [7.071, 0.347, 7.518], [7.162, 0.188, 3.319], [7.648, 0.314, 11.992], [7.537, 9.93, 2.869], [1.498, 9.599, 4.227], [12.264, 1.439, 4.707], [10.215, 3.506, 6.767], [2.711, 6.259, 2.341]]}}, "structure_relaxed_by_dft": {"cubic_cell_side_angstrom": 13.342, "positions_angstrom": {"As": [[9.473, 9.263, 3.548], [0.418, 7.802, 7.037], [3.865, 0.212, 2.968], [4.696, 7.783, 2.651], [11.808, 4.302, 0.883], [13.096, 9.436, 5.356], [11.918, 5.851, 9.845], [10.977, 1.841, 3.187], [4.407, 9.092, 12.277], [8.272, 11.96, 1.379], [0.479, 2.446, 12.271], [6.062, 2.048, 5.668], [6.397, 7.082, 0.949], [2.137, 9.22, 8.28], [3.609, 4.681, 6.168], [3.817, 0.906, 5.384], [12.024, 12.456, 4.773], [2.54, 11.089, 6.609], [0.512, 9.831, 0.766], [12.482, 4.479, 7.837], [13.018, 10.194, 10.338], [2.677, 11.98, 10.433], [6.364, 12.075, 13.087], [8.872, 1.136, 4.234]], "Sb": [[4.216, 8.082, 6.981], [8.121, 3.317, 12.38], [5.525, 1.381, 10.4], [12.554, 7.2, 2.731], [0.999, 12.525, 0.674], [11.216, 10.362, 0.548], [4.558, 4.146, 3.056], [9.216, 5.471, 9.569], [5.979, 10.696, 9.027], [2.291, 3.002, 9.314], [9.128, 13.081, 7.573], [10.149, 5.623, 5.161]], "Se": [[9.677, 11.914, 5.268], [1.908, 4.243, 11.563], [11.787, 12.869, 0.991], [3.893, 2.157, 1.541], [8.508, 10.738, 8.475], [5.855, 8.124, 9.038], [7.487, 6.396, 5.257], [4.873, 6.807, 12.43], [8.438, 8.473, 5.653], [0.318, 12.469, 10.889], [8.773, 2.921, 9.85], [5.044, 10.47, 6.331], [2.283, 2.718, 5.49], [6.766, 9.939, 12.01], [9.297, 3.567, 3.487], [13.152, 2.346, 8.763], [6.7, 4.865, 1.689], [0.466, 2.997, 1.286], [3.538, 0.442, 11.844], [2.994, 12.975, 8.32], [8.849, 5.798, 12.184], [10.864, 10.137, 11.362], [9.857, 7.177, 2.433], [11.68, 7.763, 8.298], [3.943, 9.613, 1.286], [2.463, 5.342, 8.206], [1.552, 12.928, 3.239], [5.422, 3.651, 7.349], [12.883, 6.385, 0.314], [12.996, 11.508, 6.777], [11.62, 3.398, 11.98], [1.026, 9.012, 11.944], [5.52, 3.473, 11.881], [12.707, 4.99, 4.009], [6.615, 0.139, 7.069], [7.328, 0.591, 2.464], [7.573, 0.064, 11.516], [7.392, 10.096, 2.612], [1.966, 9.283, 4.571], [12.024, 1.449, 5.355], [10.241, 3.811, 7.122], [3.027, 6.067, 2.272]]}}, "run_times": ["a learned potential's quench at 0.5 K/ps in LAMMPS, 4 melts to a run, 4 runs (400 atoms): 4,752 to 6,638 s each on 4 vCPUs (AMD EPYC, Intel Xeon).", "a learned potential's quench of 6 small cells in LAMMPS (78 atoms): 213 s on 4 vCPUs (AMD EPYC).", "r²SCAN-D3 relaxation, 6 runs (78 to 83 atoms): 299 to 525 s each on 16 vCPUs (Intel Xeon).", "r²SCAN-D3 single point, 6 runs (78 to 83 atoms): 12 to 27 s each on 16 vCPUs (AMD EPYC, Intel Xeon).", "HSE06 single point, 6 runs (78 to 83 atoms): 31 to 94 s each on 16 vCPUs (AMD EPYC, Intel Xeon)."]}